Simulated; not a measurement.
{"formula": "V5AlC2", "space_group": "Immm", "property": "plasma frequency and Fermi velocity", "method": {"name": "r²SCAN", "program": "The DFT code and BoltzTraP2 26.3.1", "known_error": "In our tests on 28 metals, its plasma frequencies missed the measured ones by 13% in the median and were mostly too high, most of all in the magnets Fe and FeSn, at 1.7 and 2.6 times the measured."}, "notes": ["BoltzTraP2 interpolated the bands from 359 irreducible k-points. The sums over the Fermi surface are at 300 K, without spin–orbit coupling. The plasma frequency is Drude's, unscreened. All electrons are taken to have one mean free path λ, which isn't calculated. Correlations that make electrons heavier are left out."], "structure": {"cell": {"a": 3.055, "b": 5.414, "c": 11.054}, "sites": [["V", "2a", 0, 0, 0], ["V", "8l", 0, 0.2547, 0.3463], ["Al", "2d", 0.5, 0, 0.5], ["C", "4i", 0, 0, 0.1971]], "relaxed_in": "r²SCAN", "starting_structure": "a calculated one from the Alexandria database"}, "values": {"plasma_frequency_eV": 3.31, "rms_fermi_velocity_1e5_m_per_s": 3.22, "resistivity_times_mean_free_path_1e-16_ohm_m2": 15.3, "lowest_plasma_frequency_eV": 2.55, "highest_plasma_frequency_eV": 3.72, "resistivity_times_mean_free_path_along_best_axis_1e-16_ohm_m2": 11.4, "resistivity_times_mean_free_path_along_worst_axis_1e-16_ohm_m2": 25.2}, "ground_state": {"method": "r²SCAN", "program": "dft", "energy_above_hull_meV_per_atom": 90, "magnetic_order": "none"}, "notes_on_the_results": {"notes": ["The plasma frequency is 3.72 eV along b, 3.54 along a and 2.55 along c, with a root mean square of 3.31. On their own k-mesh, these sums have 0.46 states per eV and atom at the Fermi level.", "The resistivity times λ is 11.4 × 10⁻¹⁶ Ω m² along b, 14.6 along a and 25.2 along c, with a harmonic mean of 15.3."]}, "run_times": {"this_property": ["r²SCAN single point with band energies (8 atoms, 540 k-points, bands at 159 k-points): 16 s on 4 vCPUs (AMD EPYC).", "r²SCAN single point with band energies, 2 runs (8 atoms, 540 k-points): 9 s (bands at 359 k-points) and 9 s (bands at 320 k-points) on 16 vCPUs (AMD EPYC).", "BoltzTraP2, band interpolation and Boltzmann transport, 2 runs (8 atoms): 6 s (6 bands, 159 irreducible k-points) and 6 s (7 bands, 359 irreducible k-points) on 4 vCPUs (AMD EPYC).", "Together these used 6.7 vCPU-minutes."]}}